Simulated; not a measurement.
{"formula": "Fr5AuPoO2", "space_group": "P4/mmm", "property": "Mössbauer parameters", "of": {"nucleus": "197Au"}, "method": {"name": "r²SCAN+rVV10", "program": "dft", "known_error": "Those of linear gold(I) were 11 to 38% too small, and those of square-planar gold(III) up to 1.9 mm/s off, most of all where the measured one is near zero."}, "notes": ["Spin–orbit coupling is left out, which can move the gradients at and beside Au and Po. In our tests it moved some heavy elements' by next to nothing, and Bi's in Bi₂Se₃ by over half.", "The line was fitted to shifts from −1.47 to +2.45 mm/s, so one outside that range may be further off.", "The remaining notes are on the crystal's structure and ground state.", "Nearly all the compounds of Fr and Po from which the hull is built are copies of like elements' compounds, so a missing competing phase is likelier than usual."], "caution": "The crystal's structure or ground state is in some doubt; see the notes after the results.", "structure": {"cell": {"a": 6.083, "c": 9.88}, "sites": [["Fr", "1a", 0, 0, 0], ["Fr", "4i", 0, 0.5, 0.2759], ["Au", "1b", 0, 0, 0.5], ["Po", "1c", 0.5, 0.5, 0], ["O", "2g", 0, 0, 0.2971]], "relaxed_in": "r²SCAN+rVV10", "starting_structure": "a guess, made by putting other elements into another crystal's structure, with its cell estimated from like compounds, by learned potentials and a fit to DFT's volumes"}, "values": {"sites": {"Au": {"isomer_shift_mm_per_s": null, "quadrupole_splitting_mm_per_s": -6.5, "Vzz_1e21_V_per_m2": -61.3, "asymmetry": 0, "Vzz_axis": "along c (towards a neighbouring O)"}}}, "ground_state": {"method": "r²SCAN+rVV10", "program": "dft", "energy_above_hull_meV_per_atom": 0, "magnetic_order": "none"}, "notes_on_the_results": {"notes": ["The parameters are for atoms at rest. Velocities are for the γ ray of 77.3 keV. The splitting has the sign of eQVzz, for the ground level's tabulated quadrupole moment Q of +547 mb (Stone, IAEA, INDC(NDS)-0833, 2021).", "At Au the isomer shift comes out as +4.52 mm/s.", "By Löwdin's projections in the DFT code, Au's d orbitals hold 9.51 electrons, and dxy + dx²−y² − (dxz + dyz)/2 − dz² is +0.45, with z along the axis of Vzz. These counts move charge from anions to cations, so they compare only between sites with like neighbours, and to about 0.03 electron. A positive imbalance makes Vzz more positive, but uneven p orbitals, which aren't counted, often outweigh it.", "The isomer shift is against a source in Pt, from the density at the nucleus by a straight line that is fitted to the measured shifts of 12 sites. It misses those by nearly a fifth of their range, so the shift isn't given as a value.", "The remaining notes are on the crystal's structure and ground state.", "In our tests on compounds of Rh, Ir, Pd, Pt or Au with oxygen or a halogen, so narrow a gap in r²SCAN+rVV10 was typically 45 to 65% narrower than HSE06's, which may itself be too wide."]}, "run_times": {"this_property": ["r²SCAN+rVV10 single point with electric field gradients (9 atoms, 100 k-points): 25 s on 4 vCPUs (Intel Xeon).", "r²SCAN+rVV10 single point (9 atoms, 100 k-points): 59 s on 4 vCPUs (Intel Xeon).", "Together these used 5.6 vCPU-minutes."]}}